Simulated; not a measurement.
{"formula": "CuICl", "space_group": "P-1", "property": "magnetic ground state among collinear orders", "method": {"name": "r²SCAN+rVV10", "program": "dft", "known_error": "On insulators without a U in our tests, it told rightly whether a magnet has a net moment or is an antiferromagnet in 124 of 135, missed measured ordered moments by 0.4 μB on average, and gave an order to 9 of 22 that really have none. Its competing phases and elements may have used any of our builds. Put on one zero, their energies agreed within 0.13 meV per atom in nine of ten, but about one magnetic run in fifty ended in another state."}, "notes": ["The moments are spins alone, and a site's is that within a sphere whose radius is about 0.4 of its atom's shortest bond.", "The values with spin–orbit coupling rest on a further run, with no atom moved and the spins started along c. All the others leave it out.", "r²SCAN binds monovalent Cu in halides too weakly against divalent Cu and the metal, by 0.3 to 0.5 eV for each Cu atom in our tests against measurement. So it makes the real CuCl, CuBr and CuI unstable, and halides with less Cu too stable.", "Without a U, the gap in r²SCAN+rVV10 of a compound with moments on an open d shell can be several times too narrow.", "With spin–orbit coupling a gap in r²SCAN+rVV10 is usually too narrow, so it needn't be nearer the real one than the gap without."], "caution": "Some of these results are doubtful; see the notes after them.", "structure": {"cell": {"a": 4.114, "b": 6.321, "c": 7.613, "alpha": 56.02, "beta": 76.59, "gamma": 81.85}, "sites": [["Cu", "2i", 0.225, 0.2579, 0.0041], ["I", "2i", 0.4122, 0.1089, 0.7407], ["Cl", "2i", 0.1069, 0.4206, 0.2158]], "relaxed_in": "r²SCAN+rVV10", "starting_structure": "a calculated one from the Alexandria database"}, "values": {"magnetic_order": "antiferromagnetic", "kind_of_order_is_decided_in_this_method": true, "net_moment_μB_per_formula_unit": 0.0, "site_moments_μB": {"Cu": [0.43, -0.43], "I": [0.18, -0.18]}, "with_spin_orbit": {"sizes_of_spin_moments_μB": {"Cu": 0.42, "I": 0.18}}, "without_it_on_the_same_k_points": {"sizes_of_spin_moments_μB": {"Cu": 0.43, "I": 0.18}}, "list_of_orders": [{"order": "the ground state's order (spins opposed in all of the Cu–Cu pairs at 3.30 Å, none at 3.79 Å, none of the bridged Cu–Cu pairs at 4.00 Å and half of the Cu–Cu pairs at 6.26 Å)", "energy_meV_per_magnetic_atom": -34}, {"order": "spins opposed in all of the Cu–Cu pairs at 3.30 Å, none at 3.79 Å, all of the bridged Cu–Cu pairs at 4.00 Å and half of the Cu–Cu pairs at 6.26 Å", "energy_meV_per_magnetic_atom": -32}, {"order": "spins opposed in all of the Cu–Cu pairs at 3.30 Å, none at 3.79 Å, none of the bridged Cu–Cu pairs at 4.00 Å and all of the Cu–Cu pairs at 6.26 Å", "energy_meV_per_magnetic_atom": -29}, {"order": "parallel spins", "energy_meV_per_magnetic_atom": 0}]}, "ground_state": {"method": "r²SCAN+rVV10", "program": "dft", "energy_above_hull_meV_per_atom": 14}, "notes_on_the_results": {"notes": ["By their coarse meshes of k-points, the list's energies can be several meV off.", "The crystal's relaxation moved far from the starting structure.", "Spins are opposed in all of the Cu–Cu pairs at 3.32 Å and in none at 3.72 Å. The spins form (010) layers 2.5 to 2.7 Å apart, two up and two down.", "This is the lowest state found from 22 collinear starts. The list's distances and energies, per Cu, are from rougher runs with fewer k-points, on the structure relaxed from parallel spins. With the two compared states relaxed and with the full k-points, this state lies 38 meV per Cu below parallel spins. The list leaves out further states, from −29 up.", "By our own fit to the orders' energies, the couplings compete. So a non-collinear order, which this search leaves out, is likely to be lower."]}}